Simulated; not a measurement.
{"formula": "Li3NdEr2Se6", "space_group": "C2/m", "property": "refractive index and optical absorption", "method": {"name": "r²SCAN by independent particles, moved to HSE06's gap, without excitons, local fields, phonons or spin–orbit coupling", "program": "our DFT code", "known_error": "We have no test with 4f electrons held in the core, and in our tests on 54 other crystals with direct gaps over 1.2 eV, it missed the refractive index measured below the gap by 3% on average."}, "notes": ["The 4f electrons of Nd and Er are held in the core, so every transition from or to them is missing, and the real crystal can absorb light below these onsets.", "The onsets share the error of HSE06's gap. In our tests on six semiconductors with 4f electrons in the core, HSE06's gap was narrower than the measured one, mostly an edge of absorption, by 0.35 eV on average and by up to 0.6.", "Coordinates of k are in the reciprocal axes of the conventional cell.", "The remaining notes are on the crystal's structure and ground state.", "Nd and Er are calculated as trivalent, with their 4f electrons held in the core, so those moments and levels are left out. Their PAW files are pslibrary's, regenerated with an added f projector that was set by agreement with VASP.", "The gap in r²SCAN is typically 20 to 30% too narrow, by our tests."], "caution": "Some of these results are doubtful; see the notes after them.", "values": {"refractive_index_at_long_wavelengths": 2.47, "electronic_permittivity": 6.11, "refractive_index_at_589_nm": 2.65, "refractive_index_at_589_nm_by_polarisation": {"perpendicular to the ab plane": 2.54, "along a": 2.7, "along b": 2.7}, "birefringence_at_long_wavelengths": 0.112, "birefringence_at_589_nm": 0.153, "abbe_number": null, "onset_of_direct_absorption_at_1_per_μm_eV": 3.42, "onset_above_band_gap_eV": 1.1, "onset_of_direct_absorption_at_10_per_μm_eV": 3.5, "direct_absorption_at_589_nm_per_μm": 0, "efficiency_of_an_ideal_solar_cell_0.5_μm_thick_by_direct_absorption_percent": 1.4}, "structure": {"cell": {"a": 7.066, "b": 12.247, "c": 6.91, "beta": 109.89}, "sites": [["Li", "2a", 0, 0, 0], ["Li", "4g", 0, 0.3305, 0], ["Nd", "2d", 0, 0.5, 0.5], ["Er", "4h", 0, 0.1666, 0.5], ["Se", "4i", 0.2398, 0, 0.7533], ["Se", "8j", 0.2442, 0.1722, 0.2486]], "relaxed_in": "r²SCAN", "starting_structure": "a calculated one from the Alexandria database"}, "ground_state": {"method": "r²SCAN", "program": "our DFT code", "energy_above_hull_meV_per_atom": 4, "magnetic_order_without_4f_moments": "none"}, "notes_on_the_results": {"notes": ["Every transition is moved up by 0.44 eV, which makes the least direct gap 2.89 eV, as in HSE06. The band gap in HSE06 is 2.32 eV, and without phonons nothing is absorbed between the two.", "The transition across r²SCAN's least direct gap, at the zone-boundary point k = (0.5, 0.5, −0.5), is weak: its Kane energy 2|p|²/m is 0.01 eV, as a mean over polarisations. The first transition at that point whose mean Kane energy is 1 eV or more lies 0.60 eV higher.", "Direct absorption that is under 1 per μm, but can still matter in a thick piece, begins at the least direct gap of 2.89 eV.", "The polarisations' onsets lie close together: their spread, from where one reaches 1 per μm to where all do, is 0.02 eV.", "Up to 10 eV, the mean ε₂, smoothed by 0.1 eV, has peaks of 12 at 4.0 eV and 11 at 6.4 eV.", "The mean index rises by 0.1576 from 656 to 486 nm, for an Abbe number of 10.5, which doesn't count, since with phonons the crystal would absorb some of that light across its indirect gap.", "Sunlight (AM1.5G) offers 8.7 mA/cm² above the band gap of 2.32 eV, of which a film 500 nm thick on a mirror, with no reflection at its front, absorbs 0.8 by direct transitions. With only the radiative loss of a perfect absorber with that gap, a film's efficiency would be 1.4%. With so indirect a gap a real film also absorbs with a phonon's help, as silicon does, and could be far more efficient."]}, "run_times": {"this_property": ["Our DFT code, HSE06 single point with band energies (12 atoms, 36 k-points, bands at 3 k-points): 1.9 min on 16 vCPUs (Intel Xeon).", "Our DFT code, r²SCAN single point with independent-particle optics (12 atoms, 4×4×4 k-mesh, 137 bands, k·p interpolation between the k-points): 77 s on 4 vCPUs (Intel Xeon).", "Our DFT code, r²SCAN single point with independent-particle optics (12 atoms, 4×4×4 k-mesh, 1 k-point for the optics, 36 empty bands): 36 s on 4 vCPUs (Intel Xeon).", "Together these used 37 vCPU-minutes."]}}